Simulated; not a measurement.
{"formula": "HfMnAl", "space_group": "Imma", "property": "orbital make-up of the electronic states", "method": {"name": "r²SCAN, with Löwdin's projections of the states", "program": "our DFT code", "known_error": "In our tests on 61 crystals, our DFT code and VASP agreed within 0.05 eV on a centre and 1 point on a share nine times in ten, but another choice of orbitals often changes a share by 10 to 60% of itself, and typically moves a centre by 0.1 eV, or by 0.3 for an early metal's d and 0.7 for a metal's p."}, "notes": ["Our DFT code projects the states on free atoms' orbitals, made orthogonal by Löwdin's method, and our own script averages over energy, so counts and shares are approximate.", "A shell's centre is the mean energy of the middle 80% of its filled states, over all its element's atoms, and its marks are the means around their 10% and 90% points. Its count includes its share of the bonds, so a formally empty shell has one too.", "Energies are from the Fermi level, and states are counted down to −12 eV, or −17 for Hf 5d and Al 3p. A shell may have gaps between its marks, so its centre is a mean and needn't be a level. Weight in a distant band can pull a mark far out, and the centre too.", "Densities of states are of both spins, and are converged to about 5%, except beside narrow peaks and in dips. Those at the Fermi level are averaged over about 0.1 eV, so beside a steep edge they take in its tail.", "The rest of the states lies in shells that aren't named, such as most elements' outer s, or in no orbital, as between the atoms. Most metals' empty p shells aren't projected on, so their neighbours' counts and shares take in part of that weight.", "These states are calculated without spin–orbit coupling, which would split Hf 5d.", "The remaining notes are on the crystal's structure and ground state.", "r²SCAN can give a metal moments that are too large, or that the real one lacks, and can choose the wrong order.", "r²SCAN's large moments on Mn made several metals' volumes over 5% too large in our tests."], "caution": "The crystal's structure or ground state is in some doubt; see the notes after the results.", "structure": {"cell": {"a": 5.163, "b": 5.265, "c": 7.364}, "sites": [["Hf", "4e", 0, 0.25, 0.6207], ["Mn", "4c", 0.25, 0.25, 0.25], ["Al", "4a", 0, 0, 0]], "relaxed_in": "r²SCAN", "starting_structure": "a calculated one from the Alexandria database"}, "values": {"filled_shells": {"Hf 5d": {"electrons_per_atom": 3.1, "centre_eV": -1.78, "lower_mark_eV": -4.8, "upper_mark_eV": -0.3}, "Mn 3d": {"electrons_per_atom": 5.6, "centre_eV": -2.83, "lower_mark_eV": -4.0, "upper_mark_eV": -0.8}, "Al 3p": {"electrons_per_atom": 2.6, "centre_eV": -3.16, "lower_mark_eV": -6.4, "upper_mark_eV": -0.9}}, "states_at_the_fermi_level_per_eV_per_atom": 0.72, "mean_states_per_eV_per_atom_in_ranges_from_the_fermi_level": {"−1.5 to 0 eV": 0.79, "−0.3 to 0 eV": 0.77, "0 to 0.3 eV": 0.77, "0 to 1.5 eV": 0.78}, "shares_at_the_fermi_level_percent": {"Hf 5d": 49, "Mn 3d": 27, "Al 3p": 11, "the rest": 14}, "states_at_the_fermi_level_per_eV_per_atom_of_its_element": {"Hf 5d": 1.06, "Mn 3d": 0.57, "Al 3p": 0.23}}, "ground_state": {"method": "r²SCAN", "program": "our DFT code", "energy_above_hull_meV_per_atom": 1, "magnetic_order": "antiferromagnetic"}, "notes_on_the_results": {"notes": ["Within 1.5 eV of the Fermi level the density of states, per eV and atom and averaged over about 0.1 eV, is highest (1.04) at −0.40 eV. Within 1.5 eV of the Fermi level it is lowest (0.60) at −1.05 eV.", "The remaining notes are on the crystal's structure and ground state.", "In its magnetic order, a distortion strains the crystal by up to 0.5% and shifts atoms by up to 0.02 Å, which is averaged out in the structure that is given."]}, "run_times": {"this_property": ["Our DFT code, r²SCAN single point with density of states (12 atoms, 256 k-points, 1,800-point k-mesh for the density of states, spin-polarised): 58 s on 16 vCPUs (AMD EPYC)."]}}